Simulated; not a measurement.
{"formula": "BaMg4Ge3", "space_group": "P4/mmm", "property": "Raman spectrum", "method": {"name": "harmonic modes at Γ, from force constants by perturbation theory in r²SCAN", "program": "The DFT code, with our own scripts for the modes and their symmetries", "known_error": "In our tests on 8 metals, half of 23 measured Raman lines were met within 2.1%, but three were 13 to 15% off."}, "notes": ["Only a few kinds of bond are examined in naming a mode's motion, so it may also stretch others.", "The lines' areas aren't calculated.", "The k-points can move a metal's low modes far: in our tests a denser mesh raised one by half in one metal, and made a large imaginary one real in another."], "caution": "Some of these results are doubtful; see the notes after them.", "structure": {"cell": {"a": 4.63, "c": 8.735}, "sites": [["Ba", "1a", 0, 0, 0], ["Mg", "4i", 0, 0.5, 0.3192], ["Ge", "1b", 0, 0, 0.5], ["Ge", "2h", 0.5, 0.5, 0.1482]], "relaxed_in": "r²SCAN", "starting_structure": "a measured one from the Crystallography Open Database"}, "values": {"lines_allowed_by_symmetry": 6, "strongest_line_cm-1": null, "strongest_line_percent_of_area": null, "strongest_line_efficiency_1e-9_per_cm_per_sr": null, "total_efficiency_1e-9_per_cm_per_sr": null, "lines": [{"frequency_cm-1": 79, "symmetry": "Eg", "kinetic_energy_and_motion": "Ge 73%, Mg 27%"}, {"frequency_cm-1": 190, "symmetry": "Eg", "kinetic_energy_and_motion": "Mg 85%, Ge 15%; stretches Mg–Ge"}, {"frequency_cm-1": 193, "symmetry": "A1g", "kinetic_energy_and_motion": "Ge 88%; stretches Ge–Ge"}, {"frequency_cm-1": 242, "symmetry": "B1g", "kinetic_energy_and_motion": "Mg 100%; stretches Mg–Ge"}, {"frequency_cm-1": 260, "symmetry": "Eg", "kinetic_energy_and_motion": "Mg 89%; stretches Mg–Ge"}, {"frequency_cm-1": 308, "symmetry": "A1g", "kinetic_energy_and_motion": "Mg 88%; stretches Mg–Ge"}], "optical_modes_by_where_symmetry_allows_them": {"Raman": "2A1g + B1g + 3Eg", "infrared": "3A2u + 4Eu", "neither Raman nor infrared": "B2u"}}, "ground_state": {"method": "r²SCAN", "program": "dft", "energy_above_hull_meV_per_atom": 0, "magnetic_order": "none"}, "notes_on_the_results": {"notes": ["In r²SCAN the crystal has no gap, so any laser would be in resonance.", "A separate calculation of its harmonic spectrum, by frozen waves, found no imaginary mode at its own wavevectors."]}, "run_times": {"this_property": ["r²SCAN DFPT Γ-point phonons with their ground state (8 atoms, 486 k-points): 6.3 min on 16 vCPUs (AMD EPYC)."]}}